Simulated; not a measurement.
{"formula": "C26H28Cl2CuN4O8", "space_group": "P-1", "property": "relaxed structure and formation energy", "method": {"name": "r²SCAN+rVV10", "program": "dft", "known_error": "On molecular and organic crystals with hydrogen in our tests, none with a Hubbard U, it put 14 formation energies 0.1 eV per atom below their measured enthalpies, and made volumes 5% too small, on average. Its competing phases and elements may have used any of our builds. Put on one zero, their energies agreed within 0.13 meV per atom in nine of ten, but about one magnetic run in fifty ended in another state."}, "notes": ["The hull is built from a list of measured and predicted phases of these elements, in the same method. Most of those were relaxed by a learned potential and then loosely by DFT, which in a few left the potential's cell as it was.", "In our tests the cohesive energies of 22 transition metals missed by 0.4 eV per atom on average, and a compound carries its elements' errors in proportion.", "The formation energy leaves out zero-point energy, which matters with so much hydrogen.", "The cohesive energy is relative to free atoms, and not to free molecules.", "An organic compound can lie far above the hull and still keep, since its bonds change only over high barriers.", "The groups are judged by their atoms' distances, and leave out bonds to metals.", "A label such as N1 counts that element's sites, in the structure's order.", "The formation energy is relative to N₂ molecules, H₂ molecules, fcc Cu, graphite, O₂ molecules and Cl₂ molecules.", "Our list of phases has no other structure of this formula, so none was compared.", "r²SCAN binds monovalent Cu in oxides too weakly against divalent Cu and the metal, by about 0.1 eV for each Cu atom in our test against measurement. So it makes Cu₂O unstable against CuO and Cu, though the real one is stable. r²SCAN binds monovalent Cu in halides too weakly against divalent Cu and the metal, by 0.3 to 0.5 eV for each Cu atom in our tests against measurement. So it makes the real CuCl, CuBr and CuI unstable, and halides with less Cu too stable.", "Without a U, the gap in r²SCAN+rVV10 of a compound with moments on an open d shell can be several times too narrow.", "r²SCAN+rVV10 can choose the wrong magnetic order, or give one to a crystal that really has none."], "caution": "Some of these results are doubtful; see the notes after them.", "values": {"formation_energy_eV_per_atom": -0.345, "energy_above_hull_meV_per_atom": 183, "cohesive_energy_eV_per_atom": 4.9, "band_gap_eV": 1.56, "gap_is_direct": false, "least_direct_gap_eV": 2.21, "density_g_per_cm3": 1.73, "volume_Å3_per_atom": 9.14, "magnetic_order": "ferromagnetic", "kind_of_order_is_decided_in_this_method": false, "net_moment_μB_per_formula_unit": 1.0, "covalent_groups_of_non_metals_per_formula_unit": {"C13H14N2O4": 2}, "dimensions_of_bonding": 0, "is_polar": false, "nearest_neighbours_Å": {"H–O": 1.02, "H–C": 1.08, "C–O": 1.22, "N–C": 1.33, "Cu–O": 1.96, "Cu–Cl": 2.28}, "neighbours": {"N1 and N2": "3 C at 1.33 to 1.47 Å", "H1, H3, H4, H5, H6, H7, H8, H9, H10, H11, H12, H13 and H14": "1 C at 1.08 to 1.10 Å", "H2": "1 O at 1.02 Å, facing 1 O at 1.53 Å (O–H···O 166°)", "Cu": "4 O (2 at 1.96 and 2 at 2.76 Å, the nearest two 180° apart) and 2 Cl at 2.28 Å [CuO₂Cl₂ square]", "C1 and C2": "2 O at 1.22 to 1.33 Å (123 to 124° apart) and 1 C at 1.50 to 1.51 Å", "C3 and C12": "2 H at 1.09 Å (108° apart), 1 N at 1.46 to 1.47 Å and 1 C at 1.51 Å (N–C–C 110°)", "C4, C7, C10 and C13": "1 H at 1.08 Å and 2 C at 1.39 to 1.41 Å (C–C–C 116 to 122°)", "C5 and C6": "2 H at 1.09 to 1.10 Å (106 to 107° apart) and 2 C at 1.50 to 1.51 Å (C–C–C 113 to 115°)", "C8 and C11": "1 N at 1.38 to 1.39 Å and 2 C at 1.39 to 1.40 Å", "C9": "1 H at 1.08 Å and 2 N at 1.33 Å (N–C–N 110°)", "O1": "1 C at 1.25 Å and 1 Cu at 2.76 Å (C–O–Cu 73°)", "O2": "1 C at 1.22 Å", "O3": "1 C at 1.27 Å and 1 Cu at 1.96 Å (C–O–Cu 110°)", "O4": "1 H at 1.02 Å and 1 C at 1.33 Å", "Cl": "1 Cu at 2.28 Å"}, "shortest_distances_of_other_pairs_Å": {"Cu–C": 2.68}, "lowest_mixture_of_other_formulas": [{"formula": "C", "share_of_atoms": 0.37}, {"formula": "H2O", "space_group": "R-3", "share_of_atoms": 0.217, "formation_energy_eV_per_atom": -1.067, "structure_is_from": "the Materials Project"}, {"formula": "NH4Cl", "space_group": "P-43m", "share_of_atoms": 0.174, "formation_energy_eV_per_atom": -0.706, "structure_is_from": "the Materials Project"}, {"formula": "(NH4)2CO3·H2O", "space_group": "Pnma", "share_of_atoms": 0.123, "formation_energy_eV_per_atom": -0.855, "structure_is_from": "OQMD"}, {"formula": "NH3·H2O", "space_group": "Pbca", "share_of_atoms": 0.101, "formation_energy_eV_per_atom": -0.675}, {"formula": "Cu", "share_of_atoms": 0.015}], "energy_above_that_mixture_meV_per_atom": 183}, "structure": {"cell": {"a": 6.968, "b": 8.849, "c": 11.016, "alpha": 106.29, "beta": 94.05, "gamma": 102.26}, "sites": [["N", "2i", 0.2726, 0.9258, 0.6808], ["N", "2i", 0.443, 0.1708, 0.7893], ["H", "2i", 0.0115, 0.7435, 0.6449], ["H", "2i", 0.1252, 0.3392, 0.808], ["H", "2i", 0.1994, 0.6931, 0.5539], ["H", "2i", 0.1336, 0.8539, 0.4131], ["H", "2i", 0.1462, 0.5525, 0.0441], ["H", "2i", 0.2, 0.6388, 0.2102], ["H", "2i", 0.2138, 0.0737, 0.3101], ["H", "2i", 0.2165, 0.7479, 0.8433], ["H", "2i", 0.3772, 0.9879, 0.8811], ["H", "2i", 0.4028, 0.692, 0.7544], ["H", "2i", 0.4064, 0.3453, 0.4304], ["H", "2i", 0.4697, 0.7224, 0.0166], ["H", "2i", 0.4644, 0.5845, 0.3377], ["H", "2i", 0.4962, 0.5874, 0.1049], ["Cu", "1a", 0, 0, 0], ["C", "2i", 0.1352, 0.5102, 0.727], ["C", "2i", 0.1251, 0.7966, 0.1091], ["C", "2i", 0.1709, 0.7539, 0.6491], ["C", "2i", 0.2206, 0.9747, 0.4664], ["C", "2i", 0.2232, 0.6629, 0.1199], ["C", "2i", 0.2428, 0.683, 0.7481], ["C", "2i", 0.2663, 0.0975, 0.4102], ["C", "2i", 0.2899, 0.0162, 0.5958], ["C", "2i", 0.3651, 0.0225, 0.795], ["C", "2i", 0.3775, 0.2542, 0.4797], ["C", "2i", 0.4001, 0.1727, 0.6651], ["C", "2i", 0.4408, 0.6935, 0.1044], ["C", "2i", 0.4482, 0.2952, 0.6084], ["O", "2i", -0.0201, 0.8172, 0.1672], ["O", "2i", 0.001, 0.5673, 0.3575], ["O", "2i", 0.1918, 0.8807, 0.0378], ["O", "2i", 0.2054, 0.4536, 0.8157], ["Cl", "2i", 0.2029, 0.2356, 0.1317]], "relaxed_in": "r²SCAN+rVV10", "before_relaxation": {"source": "a measured one from the Crystallography Open Database", "space_group": "P-1", "cell": {"a": 7.152, "b": 8.865, "c": 11.362, "alpha": 104.21, "beta": 97.48, "gamma": 102.37}, "sites": [["N", "2i", 0.2639, 0.9276, 0.6873], ["N", "2i", 0.4374, 0.17, 0.7927], ["H", "2i", 0.0176, 0.7567, 0.6689], ["H", "2i", 0.1166, 0.3495, 0.7966], ["H", "2i", 0.1466, 0.7048, 0.5725], ["H", "2i", 0.1523, 0.8719, 0.4292], ["H", "2i", 0.1651, 0.5602, 0.043], ["H", "2i", 0.2192, 0.6345, 0.1867], ["H", "2i", 0.2357, 0.0734, 0.3334], ["H", "2i", 0.2486, 0.7327, 0.8236], ["H", "2i", 0.3597, 0.9925, 0.8715], ["H", "2i", 0.3631, 0.6681, 0.7221], ["H", "2i", 0.4116, 0.3292, 0.4448], ["H", "2i", 0.4643, 0.7207, 0.0252], ["H", "2i", 0.4766, 0.6041, 0.3427], ["H", "2i", 0.4959, 0.5999, 0.1017], ["Cu", "1a", 0, 0, 0], ["C", "2i", 0.1145, 0.504, 0.719], ["C", "2i", 0.1346, 0.7904, 0.0972], ["C", "2i", 0.1505, 0.7591, 0.6584], ["C", "2i", 0.2246, 0.9751, 0.4742], ["C", "2i", 0.2331, 0.657, 0.1085], ["C", "2i", 0.234, 0.6724, 0.7378], ["C", "2i", 0.2749, 0.0959, 0.4186], ["C", "2i", 0.2888, 0.0172, 0.6023], ["C", "2i", 0.3548, 0.0237, 0.7989], ["C", "2i", 0.3832, 0.2513, 0.4863], ["C", "2i", 0.3984, 0.171, 0.6691], ["C", "2i", 0.4479, 0.6944, 0.1018], ["C", "2i", 0.4495, 0.293, 0.6127], ["O", "2i", 0.0072, 0.8153, 0.1589], ["O", "2i", 0.0322, 0.5621, 0.3567], ["O", "2i", 0.1854, 0.869, 0.0219], ["O", "2i", 0.1884, 0.4421, 0.8029], ["Cl", "2i", 0.2248, 0.222, 0.1287]]}}, "measured": ["Measured at an unlisted temperature: a = 7.152 Å, b = 8.865 Å, c = 11.362 Å, α = 104.21°, β = 97.48° and γ = 102.37° (Feng et al., CrystEngComm, 2017; COD 7228909). The relaxed volume is 5.7% smaller. In the measured cell, the relaxed fractional coordinates put every atom but H within 0.24 Å of its measured place, and every H within 0.48 Å. A measured place of H is often rough, above all where it was found with X-rays, which hardly see H and put it too near the atom that it is bonded to."], "notes_on_the_results": {"notes": ["DFT reaches this structure both by itself and after a learned potential has taken the relaxation's first steps. No distortion of lower symmetry was looked for, except any that an order of spins or orbitals brings, so the crystal may be unstable against one.", "Another state ties with parallel spins, which are shown by convention.", "The lowest orders that were compared lie within 1 meV per magnetic atom of each other, so in this method the crystal would order only below about 10 K, if at all, unless other pairs of spins couple more strongly.", "Its volume ends 6% smaller than in the measured structure from which it began. The calculation leaves out thermal and zero-point expansion.", "The strongest bonds, judged by their lengths, form separate CuC₂₆O₈N₄H₂₈Cl₂ groups, and the shortest contact between those is H–O at 1.53 Å. Between atoms other than H it is O–O at 2.53 Å.", "The magnetic order is undecided, since the lowest states are too close to rank with confidence.", "The gap depends on the order: in r²SCAN+rVV10 and on the same k-points, another state, with opposed spins and no net moment, has a gap that is 0.08 eV wider.", "The band gap runs from the top of the valence bands at the zone-boundary point k = (0.5, 0, 0) in the majority spin to the bottom of the conduction bands at the zone-boundary point k = (0, 0.5, −0.5) in the other. The least direct gap within one spin lies at the zone-boundary point k = (0.5, −0.5, 0.5). Here k is in the reciprocal axes of the conventional cell."]}, "run_times": {"relaxation_and_ground_state": ["The learned potential PET-MAD, first guess at the structure, which DFT may not use (69 atoms): 32 s on 4 vCPUs (Intel Xeon).", "r²SCAN+rVV10 single point, 17 runs: from 10 s (69 atoms, 18 k-points, light settings) to 45 s (69 atoms, 24 k-points, spin-polarised, light settings) on 16 vCPUs, summing to 5.6 min.", "r²SCAN+rVV10 relaxation, 5 runs (spin-polarised): from 33 s (69 atoms, 12 k-points, 11 steps) to 3.5 min (138 atoms, 36 k-points, 2 steps) on 16 vCPUs, summing to 8.0 min.", "r²SCAN+rVV10 single point with band energies, 2 runs (69 atoms, 72 k-points, spin-polarised): 1.9 min (bands at 119 k-points) and 2.1 min (bands at 83 k-points) on 16 vCPUs.", "Together these used 4.7 vCPU-hours."]}}